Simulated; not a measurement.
{"material": "AlN with Ga on 66.7% of the cation sites, stress-free", "series": ["AlN with n Ga on cation sites, in a cell of 48 formula units, stress-free: the number n changes"], "method": "Plane-wave PAW DFT in our DFT code, with static nuclei, in a neutral periodic cell of 48 formula units, Ga32Al16N48. Structures were searched with the learned potential PET-MAD, which also proposed the steps, and relaxed on r²SCAN+rVV10's forces at the k-point (¼, ¼, ¼). Values in r²SCAN, PBEsol and LDA are each relaxed again in that functional, on its own lattice, and HSE06's are single points on the r²SCAN+rVV10 structures. Energies, gaps and charges are taken on four k-points that include Γ, after a search for lower electronic states, which also tries spin in the main method, and in the others if the gap is narrow. A gap is between the last filled and the first empty level there, a defect's included. The smooth cutoff is centred at 570 eV, or 510 eV in HSE06. The cell's size and c/a are free, and it keeps its hexagonal shape. The cations are in one fixed quasi-random arrangement. VASP 6.6.1 repeated the r²SCAN+rVV10 points at (¼, ¼, ¼) and 600 eV. Coordinations are Hoppe's effective ones, with their weighted bond lengths. The dopants' and vacancies' sites aren't searched again in the reversed state, so it can differ in energy. Uniform reversal is a climbing elastic band on which the columns of atoms along c are held in step. The atoms are otherwise free. A barrier is its top over the starting state. That top wasn't tested for a second unstable direction, so a lower way may lie beside it. The polarisation is half the charge that a reversal moves along c, by Berry phases. Those phases, and the images' and the reversed state's energies, are at (¼, ¼, ¼). The steepest slope is the field along c at which the band's own path would run downhill throughout. Nothing is relaxed in a field, so it only estimates the intrinsic coercive field. Real films switch by nuclei and moving walls, at lower fields. The free path holds no atoms, and its barrier depends on the cell's size. It was searched with PET-MAD, on which its way between the saddles rests. The other methods have only the saddle that is highest in the main one.", "known_errors": ["The checks against measurements give mean differences, for r²SCAN+rVV10 unless another method is named. Our marks were set beforehand. A value's is in brackets, and changes between compositions or stresses have to be within 50% of their size, with 80% going the right way.", "The polarisation, against the remanent one of AlScN, AlBN, AlYN, AlGdN, GaScN and ZnMgO films: 7% off on 15 values (mark 10%); the changes are 37% off; 6 of 6 go the right way. This met our marks.", "The steepest slope of a uniform reversal's energy against its polarisation, in stress-free cells, against alloy films' coercive fields: 4.0 times as large on 9 values (mark 50%). This missed our marks. In clamped AlScN it's 6 times. Films switch by nuclei and moving walls.", "That slope's relative changes, against those of coercive fields: the changes are 39% off; 12 of 14 go the right way. This met our marks.", "Barriers have no measured values. Other dopants weren't checked, nor the effects of vacancies.", "VASP's r²SCAN+rVV10 differs by 1% on 6 barriers (of 228 meV per formula unit on average).", "In undoped crystals, on 24 barriers (of 409 meV per formula unit on average), the differences from the RPA are 3% for r²SCAN+rVV10, 4% for r²SCAN, 8% for PBEsol, 4% for LDA and 2% for HSE06.", "The free path is searched twice, the second time harder, and the lower sound one is kept. ", "Our DFT code warns that the Berry phases' mesh is coarse, but 2×2×4 k-points changed 7 polarisations by 0.2% at most.", "Another quasi-random arrangement of the dopants changed 12 uniform barriers by 4% on average, and 19 meV per formula unit at most."], "starting_state": {"r²SCAN+rVV10": {"a_A": 3.151, "c_A": 5.114, "c_over_a": 1.623, "mean_u": 0.3778, "least_and_most_buckling_of_a_column_A": [0.6, 0.66], "volume_per_cation_site_A3": 21.99, "by_element": {"Ga": {"coordination": 4.0, "bond_A": 1.943, "bader_charge_e": 1.67}, "Al": {"coordination": 4.0, "bond_A": 1.892, "bader_charge_e": 2.5}, "N": {"coordination": 4.0, "bond_A": 1.924, "bader_charge_e": -1.94}}}, "gap_eV": {"r²SCAN+rVV10": 3.14, "HSE06": 4.0}}, "uniform_reversal": {"by the layered hexagonal structure": {"motion": "Each buckled layer flattens, and buckles the other way.", "barrier_meV_per_formula_unit": {"r²SCAN+rVV10": 434.1, "r²SCAN": 441.9, "PBEsol": 405.8, "LDA": 419.3, "HSE06": 433.7, "r²SCAN+rVV10 in VASP": 437.0}, "polarisation_uC_per_cm2": {"r²SCAN+rVV10": 135.2, "r²SCAN": 134.7, "PBEsol": 134.7, "LDA": 137.3}, "steepest_slope_as_a_field_there_and_back_MV_per_cm": {"r²SCAN+rVV10": [43.3, 43.2], "r²SCAN": [43.6, 43.5], "PBEsol": [40.1, 40.1], "LDA": [41.9, 41.8]}, "reversed_state's_energy_meV_per_formula_unit": {"r²SCAN+rVV10": 0.0, "r²SCAN": 0.1, "PBEsol": 0.0, "LDA": 0.0}, "r²SCAN+rVV10": {"anions'_mean_travel_against_the_cations_A": 1.25, "effective_charge_of_an_anion_over_that_travel_e": -2.97, "images": {"charge_switched_uC_per_cm2": [0.0, 7.2, 17.8, 34.5, 60.0, 94.7, 135.2, 175.7, 210.6, 236.1, 252.7, 263.3, 270.4], "energy_meV_per_formula_unit": [0.0, 24.3, 87.5, 179.5, 290.8, 392.3, 434.8, 392.1, 289.9, 178.4, 86.5, 24.1, 0.0], "largest_force_left_eV_per_A": 0.06}}, "top": {"r²SCAN+rVV10": {"a_A": 3.297, "c_A": 4.515, "c_over_a": 1.37, "mean_u": 0.5, "least_and_most_buckling_of_a_column_A": [0.0, 0.0], "volume_per_cation_site_A3": 21.25, "by_element": {"Ga": {"coordination": 3.8, "bond_A": 1.954, "bader_charge_e": 1.72}, "Al": {"coordination": 4.1, "bond_A": 1.929, "bader_charge_e": 2.52}, "N": {"coordination": 3.9, "bond_A": 1.945, "bader_charge_e": -1.98}}}, "gap_eV": {"r²SCAN+rVV10": 2.47, "HSE06": 3.29}}}}, "lowest_free_path_found": {"search": "PET-MAD relaxed 10 paths, towards 1 reversed state. The one that was kept, by its r²SCAN+rVV10 top, began as the route by the layered hexagonal structure, taken by single columns. It has 22 high summits in PET-MAD, of which r²SCAN+rVV10 refined 1.", "barrier_meV_per_formula_unit": {"r²SCAN+rVV10": 112.9, "r²SCAN": 107.4, "PBEsol": 107.4, "LDA": 113.6, "HSE06": 104.9, "r²SCAN+rVV10 in VASP": 113.7}, "r²SCAN+rVV10": {"barrier_eV_per_cell": 5.42, "barrier_over_the_lowest_uniform_one": 0.26, "columns_at_the_top": {"under a fifth of the way": 16, "on their way": 1, "over four fifths of the way": 7}}, "top": {"r²SCAN+rVV10": {"a_A": 3.165, "c_A": 5.19, "c_over_a": 1.64, "mean_u": 0.4555, "least_and_most_buckling_of_a_column_A": [-0.68, 0.68], "volume_per_cation_site_A3": 22.51, "by_element": {"Ga": {"coordination": 3.9, "bond_A": 1.937, "bader_charge_e": 1.67}, "Al": {"coordination": 4.0, "bond_A": 1.89, "bader_charge_e": 2.5}, "N": {"coordination": 3.9, "bond_A": 1.92, "bader_charge_e": -1.95}}}, "gap_eV": {"r²SCAN+rVV10": 2.88, "HSE06": 3.73}}}, "changes": {"from": "AlN, stress-free", "the barrier to uniform reversal by the layered hexagonal structure, in meV per formula unit": {"r²SCAN+rVV10": 207.9, "r²SCAN": 207.1, "PBEsol": 211.3, "LDA": 225.2, "HSE06": 210.1, "methods_agree_on_the_sign": "yes"}, "the barrier on the lowest free path found, in meV per formula unit": {"r²SCAN+rVV10": 17.9, "r²SCAN": 16.0, "PBEsol": 14.9, "LDA": 17.6, "HSE06": 12.9, "methods_agree_on_the_sign": "yes"}, "the polarisation that reverses by the layered hexagonal structure, in μC/cm²": {"r²SCAN+rVV10": 0.2, "r²SCAN": 0.0, "PBEsol": 0.9, "LDA": 1.3, "methods_agree_on_the_sign": "too close to tell"}}, "r²SCAN+rVV10_structure_at_the_top_by_the_layered_hexagonal_structure": {"cell_A": [[9.89, 0.0, 0.0], [0.0, 11.42, 0.0], [0.0, 0.0, 9.031]], "fractional_positions": {"Ga": "0.9984 0.0017 0.9722; 0.9989 0.1680 0.2196; 0.1648 0.4167 0.2194; 0.9982 0.0017 0.4677; 0.9991 0.1668 0.7193; 0.9987 0.4992 0.9642; 0.1651 0.7495 0.9703; 0.1660 0.9168 0.2200; 0.9992 0.4987 0.4746; 0.1658 0.7494 0.4691; 0.1662 0.9154 0.7197; 0.3342 0.0014 0.9723; 0.5011 0.2490 0.9665; 0.3327 0.1675 0.2223; 0.5015 0.4162 0.2190; 0.3339 0.0014 0.4673; 0.3337 0.1672 0.7168; 0.5012 0.4166 0.7190; 0.3332 0.4981 0.9668; 0.5021 0.7506 0.9700; 0.3335 0.6669 0.2191; 0.3334 0.4984 0.4718; 0.5014 0.7502 0.4690; 0.3335 0.6671 0.7199; 0.5015 0.9166 0.7165; 0.6673 0.0014 0.9723; 0.6682 0.1663 0.2246; 0.8337 0.4165 0.2168; 0.8328 0.7503 0.9699; 0.6684 0.6669 0.2195; 0.6673 0.4999 0.4746; 0.8321 0.9147 0.7144", "Al": "0.1656 0.2501 0.9636; 0.1659 0.2497 0.4753; 0.1650 0.4175 0.7195; 0.9981 0.6662 0.2243; 0.9985 0.6659 0.7150; 0.5016 0.2490 0.4726; 0.5017 0.9177 0.2236; 0.8332 0.2501 0.9593; 0.6679 0.0013 0.4662; 0.8326 0.2498 0.4787; 0.6674 0.1657 0.7124; 0.8335 0.4173 0.7217; 0.6682 0.4996 0.9617; 0.8324 0.9160 0.2268; 0.8333 0.7500 0.4695; 0.6682 0.6669 0.7190", "N": "0.9966 0.0002 0.2202; 0.1657 0.2510 0.2189; 0.9992 0.1709 0.4714; 0.1660 0.4132 0.4801; 0.9979 0.9992 0.7196; 0.1663 0.2520 0.7200; 0.9992 0.1706 0.9675; 0.1654 0.4135 0.9588; 0.9992 0.5020 0.2198; 0.1624 0.7479 0.2201; 0.9969 0.6666 0.4691; 0.1661 0.9173 0.4698; 0.9993 0.5013 0.7190; 0.1626 0.7473 0.7193; 0.9976 0.6664 0.9703; 0.1662 0.9174 0.9699; 0.3356 0.9994 0.2197; 0.5018 0.2487 0.2305; 0.3320 0.1704 0.4703; 0.5019 0.4147 0.4691; 0.3346 0.9992 0.7199; 0.5032 0.2482 0.7085; 0.3311 0.1699 0.9689; 0.5033 0.4160 0.9689; 0.3323 0.4985 0.2188; 0.5022 0.7518 0.2197; 0.3338 0.6663 0.4689; 0.5029 0.9184 0.4590; 0.3314 0.4985 0.7198; 0.5030 0.7501 0.7194; 0.3338 0.6667 0.9700; 0.5019 0.9181 0.9809; 0.6677 0.9996 0.2297; 0.8322 0.2512 0.2190; 0.6689 0.1668 0.4785; 0.8320 0.4134 0.4804; 0.6673 0.0010 0.7089; 0.8304 0.2512 0.7190; 0.6695 0.1675 0.9586; 0.8312 0.4138 0.9580; 0.6685 0.5009 0.2080; 0.8355 0.7502 0.2297; 0.6695 0.6664 0.4795; 0.8307 0.9151 0.4603; 0.6692 0.5018 0.7285; 0.8346 0.7481 0.7097; 0.6684 0.6648 0.9589; 0.8318 0.9162 0.9806"}}, "run_times": ["one route's r²SCAN+rVV10 relaxations and elastic bands in our DFT code, with starts and steps from PET-MAD (96 atoms): 990 s on 4 vCPUs (AMD EPYC).", "a search for paths with PET-MAD, and its r²SCAN+rVV10 saddles in our DFT code (96 atoms): 4,037 s on 8 vCPUs (AMD EPYC).", "a search for paths with PET-MAD, and its r²SCAN+rVV10 saddles in our DFT code (96 atoms): 4,524 s on 16 vCPUs (AMD EPYC).", "r²SCAN+rVV10 single points in our DFT code, with a search for lower electronic states and Bader charges (96 atoms): 224 s on 16 vCPUs (AMD EPYC).", "the phases, bands and saddle relaxed again in r²SCAN, in our DFT code, with steps from PET-MAD (96 atoms): 369 s on 8 vCPUs (AMD EPYC).", "r²SCAN single points in our DFT code, with a search for lower electronic states (96 atoms): 75 s on 16 vCPUs (AMD EPYC).", "the phases, bands and saddle relaxed again in PBEsol, in our DFT code, with steps from PET-MAD (96 atoms): 429 s on 8 vCPUs (AMD EPYC).", "PBEsol single points in our DFT code, with a search for lower electronic states (96 atoms): 60 s on 16 vCPUs (AMD EPYC).", "the phases, bands and saddle relaxed again in LDA, in our DFT code, with steps from PET-MAD (96 atoms): 325 s on 8 vCPUs (AMD EPYC).", "LDA single points in our DFT code, with a search for lower electronic states (96 atoms): 54 s on 16 vCPUs (AMD EPYC).", "HSE06 single points in our DFT code, with a search for lower electronic states (96 atoms): 39 s on one H200.", "r²SCAN+rVV10 single points in our DFT code, with a search for lower electronic states and Berry phases (96 atoms): 146 s on 8 vCPUs (AMD EPYC).", "r²SCAN single points in our DFT code, with a search for lower electronic states and Berry phases (96 atoms): 114 s on 16 vCPUs (AMD EPYC).", "PBEsol single points in our DFT code, with a search for lower electronic states and Berry phases (96 atoms): 90 s on 16 vCPUs (AMD EPYC).", "LDA single points in our DFT code, with a search for lower electronic states and Berry phases (96 atoms): 52 s on 16 vCPUs (AMD EPYC)."]}